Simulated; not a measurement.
{"formula": "La2ScPd4Sb3", "space_group": "P-4m2", "property": "orbital make-up of the electronic states", "method": {"name": "r²SCAN, with Löwdin's projections of the states", "program": "our DFT code", "known_error": "In our tests on 61 crystals, our DFT code and VASP agreed within 0.05 eV on a centre and 1 point on a share nine times in ten, but another choice of orbitals often changes a share by 10 to 60% of itself, and typically moves a centre by 0.1 eV, or by 0.3 for an early metal's d and 0.7 for a metal's p."}, "notes": ["Our DFT code projects the states on free atoms' orbitals, made orthogonal by Löwdin's method, and our own script averages over energy, so counts and shares are approximate.", "A shell's centre is the mean energy of the middle 80% of its filled states, over all its element's atoms, and its marks are the means around their 10% and 90% points. Its count includes its share of the bonds, so a formally empty shell has one too.", "Energies are from the Fermi level, and states are counted down to −12 eV, or −17 for La 5d, Sc 3d, Sb 5s and Sb 5p. A shell may have gaps between its marks, so its centre is a mean and needn't be a level. Weight in a distant band can pull a mark far out, and the centre too.", "Densities of states are of both spins, and are converged to about 5%, except beside narrow peaks and in dips. Those at the Fermi level are averaged over about 0.1 eV, so beside a steep edge they take in its tail.", "The rest of the states lies in shells that aren't named, such as most elements' outer s, or in no orbital, as between the atoms. Most metals' empty p shells aren't projected on, so their neighbours' counts and shares take in part of that weight.", "The d shells of La and Sc are wide enough to take in part of the neighbours' states, so their weight in the filled states and at the Fermi level can be too high.", "The f shell of La is empty in the free atom, so its count is mixed in from other states, and its weight in the filled states and at the Fermi level depends much on the projection.", "These states are calculated without spin–orbit coupling, which would split Sb 5p."], "values": {"filled_shells": {"La 5d": {"electrons_per_atom": 2.1, "centre_eV": -2.34, "lower_mark_eV": null, "upper_mark_eV": -0.4}, "La 4f": {"electrons_per_atom": 0.2, "centre_eV": -1.85, "lower_mark_eV": -4.7, "upper_mark_eV": -0.2}, "Sc 3d": {"electrons_per_atom": 1.7, "centre_eV": -2.39, "lower_mark_eV": -5.4, "upper_mark_eV": -0.3}, "Pd 4d": {"electrons_per_atom": 9.3, "centre_eV": -3.5, "lower_mark_eV": -4.8, "upper_mark_eV": -1.8}, "Sb 5s": {"electrons_per_atom": 1.5, "centre_eV": -10.17, "lower_mark_eV": -10.7, "upper_mark_eV": -5.9}, "Sb 5p": {"electrons_per_atom": 3.6, "centre_eV": -3.48, "lower_mark_eV": -5.4, "upper_mark_eV": -0.8}}, "states_at_the_fermi_level_per_eV_per_atom": 0.45, "mean_states_per_eV_per_atom_in_ranges_from_the_fermi_level": {"−1.5 to 0 eV": 0.58, "−0.3 to 0 eV": 0.38, "0 to 0.3 eV": 0.58, "0 to 1.5 eV": 0.58}, "shares_at_the_fermi_level_percent": {"La 5d": 28, "Sb 5p": 18, "Sc 3d": 17, "Pd 4d": 15, "La 4f": 4, "Sb 5s": 1, "the rest": 17}, "states_at_the_fermi_level_per_eV_per_atom_of_its_element": {"La 5d": 0.63, "La 4f": 0.099, "Sc 3d": 0.74, "Pd 4d": 0.17, "Sb 5s": 0.016, "Sb 5p": 0.26}}, "structure": {"cell": {"a": 4.471, "c": 11.355}, "sites": [["La", "2g", 0, 0.5, 0.2741], ["Sc", "1a", 0, 0, 0], ["Pd", "1c", 0.5, 0.5, 0.5], ["Pd", "1d", 0, 0, 0.5], ["Pd", "2g", 0, 0.5, 0.8639], ["Sb", "1b", 0.5, 0.5, 0], ["Sb", "2g", 0, 0.5, 0.6331]], "relaxed_in": "r²SCAN", "starting_structure": "a calculated one from the Alexandria database"}, "ground_state": {"method": "r²SCAN", "program": "our DFT code", "energy_above_hull_meV_per_atom": 113, "magnetic_order": "none"}, "notes_on_the_results": {"notes": ["Part of La 5d lies far down, among the s bands, which pull its lower mark down to −6.9 eV, so that isn't given as a value.", "Within 1.5 eV of the Fermi level the density of states, per eV and atom and averaged over about 0.1 eV, is highest (1.05) at +1.10 eV. It stays above half of that from +0.88 to +1.38 eV. Within 1.5 eV of the Fermi level it is lowest (0.30) at +0.55 eV."]}, "run_times": {"this_property": ["Our DFT code, r²SCAN single point with density of states (10 atoms, 192 k-points, 1,350-point k-mesh for the density of states): 30 s on 16 vCPUs (AMD EPYC)."]}}